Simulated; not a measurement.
{"material": "Pd₅B₂ on AlN(000-1)", "family": "contacts to nitride semiconductors", "design": {"semiconductor": "AlN", "face": "(000-1)", "contact": "Pd5B2"}, "name": "Pd₅B₂ on AlN(000-1)", "semiconductor": "AlN", "semiconductor_face": "(000-1)", "contact": "Pd5B2", "contact_structure": "relaxed from COD 1525620", "contact_space_group": "C2/c", "spin": "none, so any magnetic order is left out", "terminating_element": null, "segregated_element": null, "method": "Periodic cells of alternating semiconductor and contact, each with two interfaces and its own orientation of the contact, which takes the strain. The learned potential PET-MAD chose each cell's endings and arrangement. Our DFT code then relaxed all but the semiconductor's middle in r²SCAN (PAW, 480 eV). A barrier joins r²SCAN's Fermi level to the bulk's HSE06 band edges through the electrostatic potential in that middle, with spin–orbit coupling in the valence edge. It is the named face's, and the interface energy is the mean of that face's and the opposite one's. The interface energy is against the bulk semiconductor and the strained contact, whose strain energy is the learned potential's, at the chemical potentials given, which are in the middle of any range that is left free, and against the pure element for any added atoms. That with no reservoir has each cell at the potentials that favour it least, of those that the two crystals allow. A relaxation has settled once its forces are under 0.12 eV/Å and the next step promises under 0.03 eV, or once they are under 0.35 eV/Å and two steps have gained under 0.03 eV.", "check_against_measurements": {"summary": "This method failed its comparison with measurements on such contacts. Against published electron barriers of 13 contacts on GaN and AlN, it was 1.16 eV off (root mean square), though studies of n-type and p-type layers differ by more than that among themselves. Within one study, the difference between two contacts was 1.00 eV off, which is worse than the 0.42 eV of predicting none. AlGaN₂, BN, most compounds and interface energies are unchecked. That comparison came before the search was made to favour stoichiometric faces, and a rerun of most of its cases was still worse than predicting none. The calculated gaps of GaN and AlN are 3.15 and 5.61 eV, against a measured 3.43 (Liu et al., MRS Proceedings) and 6.02 (Physical Review B 82, 075208, 2010). So these values are this method's, and aren't known to be a real contact's.", "properties": {}}, "notes": ["on this polar face the barrier is rough, as the potential's slope in the semiconductor's middle is followed in a straight line to the face", "every interface is clean and at 0 K; the search lets the outer 3 to 4 Å of each crystal mix, which for a reactive metal can take up most or all of the contact, as that may be only 11 Å thick", "the search is short and can miss the lowest arrangement, and the barriers have no image lowering or band bending", "the k-mesh is shifted to leave out the zone's centre, so states at a band's very edge aren't sampled; a negative barrier means that the Fermi level lies in the band, and its size is rough", "VASP supplied the band edges' small steps from the k-mesh to the true extrema, and the spin–orbit shift", "in choosing the cells, any more or less N than a stoichiometric face has was priced at whichever end of the semiconductor's range of chemical potentials favours it least", "the search could add or remove outer atoms, so the element that meets the contact needn't be the one that usually ends this face"], "electron_barrier_eV": 2.58, "hole_barrier_eV": 3.03, "hse06_band_gap_eV": 5.61, "interface_energy_J_per_m2": 1.85, "interface_energy_with_no_reservoir_J_per_m2": 1.9, "values_are": "means over the cells", "cells_without_a_result": 0, "barrier_standard_error_eV": 0.42, "barrier_standard_error_is": "from these cells' scatter", "chemical_potentials_against_the_elements_eV": {"Al": -1.63, "N": -1.63, "Pd": -0.19, "B": -0.47}, "cells": [{"contact_face": "(100)", "contact_strains_percent": [-1.9, -6.2], "area_angstrom2": 50.1, "formula": "Al54B20N54Pd52", "electron_barrier_eV": 2.16, "hole_barrier_eV": 3.44, "interface_energy_J_per_m2": 1.6, "rough_electron_barrier_at_the_opposite_face_eV": 2.93, "k_mesh": [6, 4, 1], "largest_force_eV_per_angstrom": 0.017, "relaxation_settled": true, "thickest_mixed_layer_angstrom": 0.0, "contact_atoms": 72, "contact_atoms_over_3.6_angstrom_from_the_semiconductors": 52, "structure_from_the_learned_potential": {"lattice_angstrom": [[4.659, 2.69, 0.0], [-4.659, 8.069, 0.0], [-0.551, -3.935, 40.796]], "species": ["Pd", "Pd", "Pd", "Pd", "B", "B", "B", "B", "Pd", "Pd", "Pd", "Pd", "Pd", "Pd", "Pd", "Pd", "Al", "Al", "Al", "Al", "Al", "Al", "N", "N", "N", "N", "N", "N", "Al", "Al", "Al", "Al", "Al", "Al", "N", "N", "N", "N", "N", "N", "Al", "Al", "Al", "Al", "Al", "Al", "N", "N", "N", "N", "N", "N", "Al", "Al", "Al", "Al", "Al", "Al", "N", "N", "N", "N", "N", "N", "Al", "Al", "Al", "Al", "Al", "Al", "N", "N", "N", "N", "N", "N", "Al", "Al", "Al", "Al", "Al", "Al", "N", "N", "N", "N", "N", "N", "Al", "Al", "Al", "Al", "Al", "Al", "N", "N", "N", "N", "N", "N", "Al", "Al", "Al", "Al", "Al", "Al", "N", "N", "N", "N", "N", "N", "Al", "Al", "Al", "Al", "Al", "Al", "N", "N", "N", "N", "N", "N", "B", "B", "B", "B", "Pd", "Pd", "Pd", "Pd", "Pd", "Pd", "Pd", "Pd", "Pd", "Pd", "Pd", "Pd", "B", "B", "B", "B", "Pd", "Pd", "Pd", "Pd", "Pd", "Pd", "Pd", "Pd", "Pd", "Pd", "Pd", "Pd", "B", "B", "B", "B", "Pd", "Pd", "Pd", "Pd", "Pd", "Pd", "Pd", "Pd", "B", "B", "B", "B", "Pd", "Pd", "Pd", "Pd", "Pd", "Pd", "Pd", "Pd"], "cartesian_positions_angstrom": [[0.117, 10.766, -14.994], [0.056, 5.495, -14.993], [2.472, 6.692, -14.998], [2.363, 1.501, -14.997], [-0.347, 3.684, -14.096], [-2.729, 7.804, -14.056], [3.006, 3.251, -14.095], [0.727, 7.198, -14.052], [1.342, 3.509, -12.9], [-0.96, 2.114, -12.905], [-1.03, 7.475, -12.963], [-3.369, 6.147, -12.964], [3.64, 2.059, -12.439], [-1.062, 4.832, -12.443], [1.312, 6.173, -12.27], [-3.328, 8.823, -12.275], [-1.527, 2.712, -10.301], [1.587, 2.699, -10.299], [-1.566, 8.08, -10.334], [-3.103, 5.362, -10.331], [-0.003, 5.368, -10.204], [4.648, 2.691, -10.203], [-1.57, 6.289, -9.699], [0.003, 8.944, -9.698], [0.027, 3.569, -9.666], [3.106, 3.617, -9.664], [1.57, 6.269, -9.654], [1.557, 0.913, -9.653], [-1.563, 6.281, -7.761], [0.006, 3.578, -7.742], [3.102, 3.596, -7.741], [-0.002, 8.954, -7.76], [1.56, 6.278, -7.734], [1.557, 0.902, -7.734], [-0.005, 5.38, -7.192], [4.658, 2.684, -7.191], [-3.107, 5.382, -7.179], [-1.552, 8.066, -7.179], [-1.55, 2.692, -7.167], [1.557, 2.691, -7.166], [1.553, 8.071, -5.267], [-1.551, 8.068, -5.266], [3.108, 5.38, -5.259], [-0.002, 5.38, -5.271], [0.0, -0.003, -5.271], [1.555, 2.69, -5.259], [-0.0, 8.966, -4.688], [1.552, 0.894, -4.689], [1.551, 6.276, -4.689], [-1.553, 6.275, -4.688], [3.109, 3.586, -4.686], [0.001, 3.588, -4.686], [0.0, 8.966, -2.781], [1.553, 0.897, -2.781], [1.553, 6.276, -2.781], [-1.553, 6.276, -2.781], [3.106, 3.586, -2.781], [0.0, 3.586, -2.781], [1.553, 8.069, -2.193], [-1.553, 8.069, -2.193], [3.106, 5.38, -2.193], [0.0, 5.38, -2.193], [0.0, 0.0, -2.193], [1.553, 2.69, -2.193], [1.553, 8.069, -0.294], [-1.553, 8.069, -0.294], [3.106, 5.38, -0.294], [0.0, 5.38, -0.294], [0.0, 0.0, -0.294], [1.553, 2.69, -0.294], [0.0, 8.966, 0.294], [1.553, 0.897, 0.294], [1.553, 6.276, 0.294], [-1.553, 6.276, 0.294], [3.106, 3.586, 0.294], [0.0, 3.586, 0.294], [0.0, 8.966, 2.193], [1.553, 0.897, 2.193], [1.553, 6.276, 2.193], [-1.553, 6.276, 2.193], [3.106, 3.586, 2.193], [0.0, 3.586, 2.193], [1.553, 8.069, 2.781], [-1.553, 8.069, 2.781], [3.106, 5.38, 2.781], [0.0, 5.38, 2.781], [0.0, 0.0, 2.781], [1.553, 2.69, 2.781], [1.555, 8.07, 4.668], [-1.552, 8.068, 4.671], [3.107, 5.378, 4.671], [-0.001, 5.38, 4.672], [-0.001, 0.001, 4.671], [1.555, 2.69, 4.668], [0.001, 8.965, 5.279], [1.553, 0.897, 5.279], [1.553, 6.278, 5.278], [-1.555, 6.275, 5.291], [3.104, 3.584, 5.29], [0.002, 3.585, 5.279], [1.553, 0.899, 7.158], [0.004, 3.584, 7.158], [1.553, 6.281, 7.157], [0.002, 8.965, 7.158], [3.101, 3.583, 7.179], [-1.558, 6.274, 7.179], [0.011, 5.374, 7.776], [-1.552, 8.081, 7.78], [-1.552, 2.701, 7.777], [-4.648, 8.064, 7.78], [1.537, 8.063, 7.806], [1.54, 2.679, 7.807], [-0.041, 5.411, 9.644], [3.114, 5.325, 9.646], [-1.544, 8.013, 9.652], [4.616, 2.722, 9.651], [-3.067, 5.407, 9.695], [1.598, 2.706, 9.696], [-1.544, 6.276, 10.218], [3.113, 3.589, 10.219], [-0.014, 3.606, 10.267], [1.564, 6.251, 10.268], [-0.022, 8.991, 10.284], [-3.094, 8.929, 10.284], [-0.037, 3.668, 11.694], [1.605, 6.2, 11.695], [-0.07, 9.063, 11.714], [-3.055, 8.85, 11.715], [-1.532, 6.283, 12.452], [3.126, 3.596, 12.455], [0.805, 2.245, 12.909], [0.795, 7.64, 12.912], [0.852, 4.908, 13.155], [-1.532, 3.658, 13.155], [-1.56, 8.911, 13.209], [-3.93, 7.637, 13.211], [-2.59, 5.948, 15.057], [2.311, 2.837, 15.055], [-0.512, 2.106, 15.168], [0.022, 6.564, 15.171], [1.602, 7.11, 16.435], [3.93, 3.054, 16.394], [0.757, 3.19, 16.438], [-1.595, 7.241, 16.402], [1.828, 5.043, 16.716], [-0.474, 9.079, 16.21], [-0.92, 4.423, 16.72], [-3.238, 8.484, 16.195], [-0.093, 6.839, 17.918], [2.329, 2.595, 17.878], [-0.324, 1.858, 17.916], [-2.789, 6.078, 17.879], [0.488, 4.228, 19.281], [-1.865, 8.285, 19.381], [2.364, 6.357, 19.282], [0.041, 10.361, 19.381], [-1.179, 5.514, 19.331], [1.15, 1.462, 19.476], [2.646, 4.267, 19.331], [0.301, 8.312, 19.476], [-2.736, 5.974, 20.735], [-0.466, 1.99, 20.72], [-0.05, 6.649, 20.721], [2.264, 2.691, 20.736], [1.723, 5.063, 22.009], [-0.588, 9.082, 21.961], [-0.953, 4.319, 22.011], [-3.286, 8.377, 21.962], [-3.678, 6.826, 23.373], [-1.364, 2.785, 23.438], [0.19, 5.472, 23.441], [2.533, 1.447, 23.377], [1.225, 7.438, 23.26], [3.562, 3.404, 23.234], [-1.47, 6.738, 23.233], [0.855, 2.698, 23.259], [-0.585, 9.35, 24.875], [1.739, 5.323, 24.933], [-0.716, 4.195, 24.937], [-3.05, 8.238, 24.879]]}, "structure_relaxed_in_r2scan": {"lattice_angstrom": [[4.659, 2.69, 0.0], [-4.659, 8.069, 0.0], [-0.508, -3.901, 40.779]], "species": ["Pd", "Pd", "Pd", "Pd", "B", "B", "B", "B", "Pd", "Pd", "Pd", "Pd", "Pd", "Pd", "Pd", "Pd", "Al", "Al", "Al", "Al", "Al", "Al", "N", "N", "N", "N", "N", "N", "Al", "Al", "Al", "Al", "Al", "Al", "N", "N", "N", "N", "N", "N", "Al", "Al", "Al", "Al", "Al", "Al", "N", "N", "N", "N", "N", "N", "Al", "Al", "Al", "Al", "Al", "Al", "N", "N", "N", "N", "N", "N", "Al", "Al", "Al", "Al", "Al", "Al", "N", "N", "N", "N", "N", "N", "Al", "Al", "Al", "Al", "Al", "Al", "N", "N", "N", "N", "N", "N", "Al", "Al", "Al", "Al", "Al", "Al", "N", "N", "N", "N", "N", "N", "Al", "Al", "Al", "Al", "Al", "Al", "N", "N", "N", "N", "N", "N", "Al", "Al", "Al", "Al", "Al", "Al", "N", "N", "N", "N", "N", "N", "B", "B", "B", "B", "Pd", "Pd", "Pd", "Pd", "Pd", "Pd", "Pd", "Pd", "Pd", "Pd", "Pd", "Pd", "B", "B", "B", "B", "Pd", "Pd", "Pd", "Pd", "Pd", "Pd", "Pd", "Pd", "Pd", "Pd", "Pd", "Pd", "B", "B", "B", "B", "Pd", "Pd", "Pd", "Pd", "Pd", "Pd", "Pd", "Pd", "B", "B", "B", "B", "Pd", "Pd", "Pd", "Pd", "Pd", "Pd", "Pd", "Pd"], "cartesian_positions_angstrom": [[0.091, 10.736, -14.992], [0.018, 5.485, -14.993], [2.45, 6.661, -14.994], [2.326, 1.494, -14.994], [-0.354, 3.652, -14.117], [-2.733, 7.767, -14.088], [2.976, 3.26, -14.117], [0.695, 7.212, -14.086], [1.322, 3.494, -12.881], [-0.979, 2.101, -12.884], [-1.045, 7.471, -12.947], [-3.378, 6.132, -12.946], [3.632, 2.063, -12.465], [-1.062, 4.818, -12.466], [1.3, 6.171, -12.323], [-3.333, 8.812, -12.324], [-1.516, 2.71, -10.319], [1.589, 2.712, -10.319], [-1.561, 8.075, -10.36], [-3.106, 5.371, -10.359], [-0.008, 5.364, -10.233], [4.642, 2.691, -10.233], [-1.57, 6.286, -9.686], [-0.0, 8.946, -9.685], [0.028, 3.572, -9.647], [3.107, 3.619, -9.646], [1.571, 6.27, -9.667], [1.557, 0.915, -9.666], [-1.563, 6.281, -7.78], [0.008, 3.579, -7.754], [3.103, 3.597, -7.754], [-0.001, 8.956, -7.78], [1.561, 6.277, -7.762], [1.558, 0.903, -7.762], [-0.002, 5.384, -7.182], [4.661, 2.686, -7.182], [-3.107, 5.379, -7.174], [-1.554, 8.069, -7.173], [-1.55, 2.695, -7.157], [1.559, 2.69, -7.157], [1.553, 8.07, -5.275], [-1.552, 8.069, -5.275], [3.107, 5.382, -5.265], [-0.001, 5.382, -5.278], [0.002, -0.002, -5.278], [1.555, 2.69, -5.265], [-0.0, 8.966, -4.68], [1.553, 0.895, -4.678], [1.551, 6.277, -4.678], [-1.553, 6.276, -4.68], [3.11, 3.586, -4.677], [0.002, 3.59, -4.677], [0.0, 8.966, -2.781], [1.553, 0.897, -2.781], [1.553, 6.276, -2.781], [-1.553, 6.276, -2.781], [3.106, 3.586, -2.781], [0.0, 3.586, -2.781], [1.553, 8.069, -2.193], [-1.553, 8.069, -2.193], [3.106, 5.38, -2.193], [0.0, 5.38, -2.193], [0.0, 0.0, -2.193], [1.553, 2.69, -2.193], [1.553, 8.069, -0.294], [-1.553, 8.069, -0.294], [3.106, 5.38, -0.294], [0.0, 5.38, -0.294], [0.0, 0.0, -0.294], [1.553, 2.69, -0.294], [0.0, 8.966, 0.294], [1.553, 0.897, 0.294], [1.553, 6.276, 0.294], [-1.553, 6.276, 0.294], [3.106, 3.586, 0.294], [0.0, 3.586, 0.294], [0.0, 8.966, 2.193], [1.553, 0.897, 2.193], [1.553, 6.276, 2.193], [-1.553, 6.276, 2.193], [3.106, 3.586, 2.193], [0.0, 3.586, 2.193], [1.553, 8.069, 2.781], [-1.553, 8.069, 2.781], [3.106, 5.38, 2.781], [0.0, 5.38, 2.781], [0.0, 0.0, 2.781], [1.553, 2.69, 2.781], [1.557, 8.072, 4.676], [-1.552, 8.065, 4.68], [3.107, 5.376, 4.681], [-0.002, 5.382, 4.681], [-0.002, 0.002, 4.68], [1.557, 2.691, 4.676], [0.002, 8.966, 5.265], [1.554, 0.898, 5.265], [1.554, 6.279, 5.265], [-1.555, 6.275, 5.291], [3.104, 3.584, 5.291], [0.003, 3.585, 5.265], [1.556, 0.9, 7.156], [0.007, 3.584, 7.156], [1.555, 6.282, 7.156], [0.005, 8.966, 7.156], [3.103, 3.583, 7.204], [-1.557, 6.274, 7.204], [0.02, 5.37, 7.753], [-1.549, 8.091, 7.758], [-1.55, 2.711, 7.753], [-4.638, 8.061, 7.758], [1.532, 8.059, 7.786], [1.534, 2.675, 7.786], [-0.036, 5.408, 9.642], [3.114, 5.332, 9.642], [-1.542, 8.022, 9.65], [4.624, 2.721, 9.65], [-3.072, 5.406, 9.7], [1.594, 2.703, 9.701], [-1.542, 6.279, 10.135], [3.115, 3.592, 10.135], [-0.014, 3.609, 10.25], [1.567, 6.251, 10.25], [-0.022, 8.996, 10.268], [-3.089, 8.93, 10.268], [-0.037, 3.653, 11.69], [1.594, 6.209, 11.69], [-0.078, 9.059, 11.713], [-3.063, 8.848, 11.713], [-1.529, 6.283, 12.472], [3.127, 3.599, 12.472], [0.795, 2.24, 12.885], [0.786, 7.634, 12.887], [0.872, 4.898, 13.136], [-1.532, 3.681, 13.137], [-1.565, 8.913, 13.19], [-3.931, 7.633, 13.191], [-2.605, 5.929, 15.044], [2.286, 2.837, 15.044], [-0.548, 2.094, 15.144], [-0.006, 6.537, 15.146], [1.579, 7.096, 16.385], [3.916, 3.036, 16.348], [0.73, 3.185, 16.385], [-1.617, 7.239, 16.351], [1.782, 5.036, 16.729], [-0.485, 9.061, 16.189], [-0.952, 4.391, 16.729], [-3.258, 8.485, 16.184], [-0.116, 6.827, 17.885], [2.308, 2.59, 17.851], [-0.349, 1.85, 17.884], [-2.807, 6.069, 17.852], [0.482, 4.228, 19.279], [-1.862, 8.284, 19.36], [2.36, 6.356, 19.279], [0.041, 10.368, 19.359], [-1.188, 5.514, 19.31], [1.148, 1.464, 19.451], [2.638, 4.267, 19.31], [0.298, 8.316, 19.453], [-2.734, 5.985, 20.708], [-0.458, 1.994, 20.693], [-0.045, 6.658, 20.693], [2.273, 2.691, 20.708], [1.718, 5.063, 21.969], [-0.583, 9.084, 21.93], [-0.958, 4.319, 21.969], [-3.286, 8.384, 21.931], [-3.666, 6.823, 23.313], [-1.356, 2.787, 23.386], [0.193, 5.482, 23.386], [2.533, 1.464, 23.314], [1.25, 7.439, 23.23], [3.579, 3.41, 23.206], [-1.458, 6.756, 23.206], [0.866, 2.725, 23.23], [-0.573, 9.349, 24.83], [1.738, 5.319, 24.892], [-0.726, 4.207, 24.893], [-3.05, 8.259, 24.83]]}}, {"contact_face": "(110)", "contact_strains_percent": [2.1, -1.9], "area_angstrom2": 75.2, "formula": "Al81B22N81Pd56", "electron_barrier_eV": 3.0, "hole_barrier_eV": 2.61, "interface_energy_J_per_m2": 2.11, "rough_electron_barrier_at_the_opposite_face_eV": 2.68, "k_mesh": [4, 4, 1], "largest_force_eV_per_angstrom": 0.031, "relaxation_settled": true, "thickest_mixed_layer_angstrom": 0.0, "contact_atoms": 78, "contact_atoms_over_3.6_angstrom_from_the_semiconductors": 52, "structure_from_the_learned_potential": {"lattice_angstrom": [[6.212, 5.38, 0.0], [-4.659, 8.069, 0.0], [-2.314, -3.006, 35.963]], "species": ["Pd", "Pd", "Pd", "Pd", "B", "B", "Pd", "Pd", "Pd", "Pd", "B", "B", "Pd", "Pd", "Pd", "Pd", "Pd", "Pd", "Pd", "Pd", "Al", "Al", "Al", "Al", "Al", "Al", "Al", "Al", "Al", "N", "N", "N", "N", "N", "N", "N", "N", "N", "Al", "Al", "Al", "Al", "Al", "Al", "Al", "Al", "Al", "N", "N", "N", "N", "N", "N", "N", "N", "N", "Al", "Al", "Al", "Al", "Al", "Al", "Al", "Al", "Al", "N", "N", "N", "N", "N", "N", "N", "N", "N", "Al", "Al", "Al", "Al", "Al", "Al", "Al", "Al", "Al", "N", "N", "N", "N", "N", "N", "N", "N", "N", "Al", "Al", "Al", "Al", "Al", "Al", "Al", "Al", "Al", "N", "N", "N", "N", "N", "N", "N", "N", "N", "Al", "Al", "Al", "Al", "Al", "Al", "Al", "Al", "Al", "N", "N", "N", "N", "N", "N", "N", "N", "N", "Al", "Al", "Al", "Al", "Al", "Al", "Al", "Al", "Al", "N", "N", "N", "N", "N", "N", "N", "N", "N", "Al", "Al", "Al", "Al", "Al", "Al", "Al", "Al", "Al", "N", "N", "N", "N", "N", "N", "N", "N", "N", "Al", "Al", "Al", "Al", "Al", "Al", "Al", "Al", "Al", "N", "N", "N", "N", "N", "N", "N", "N", "N", "B", "B", "B", "B", "Pd", "Pd", "Pd", "Pd", "Pd", "Pd", "Pd", "Pd", "Pd", "Pd", "Pd", "B", "B", "Pd", "Pd", "Pd", "B", "Pd", "B", "Pd", "Pd", "Pd", "B", "B", "Pd", "Pd", "Pd", "Pd", "Pd", "Pd", "B", "B", "Pd", "Pd", "Pd", "Pd", "B", "B", "Pd", "Pd", "Pd", "Pd", "Pd", "Pd", "B", "B", "Pd", "Pd", "Pd", "Pd", "B", "B", "Pd", "Pd"], "cartesian_positions_angstrom": [[0.502, 11.552, -14.874], [-0.256, 4.707, -14.828], [1.307, 6.971, -14.75], [-4.017, 8.414, -14.596], [0.907, 2.912, -14.527], [1.616, 9.839, -14.413], [3.942, 6.054, -13.918], [-1.304, 7.405, -13.62], [3.172, 8.776, -13.588], [2.745, 2.17, -13.852], [0.276, 6.04, -13.12], [5.812, 5.294, -12.809], [0.546, 9.283, -12.658], [-0.492, 2.277, -12.812], [2.28, 11.473, -12.636], [1.425, 4.227, -12.613], [-1.351, 4.967, -12.322], [4.211, 3.948, -12.33], [2.002, 6.821, -12.168], [-3.086, 8.726, -12.025], [1.525, 2.717, -10.328], [-1.544, 2.73, -10.355], [3.107, 5.327, -10.32], [1.483, 13.399, -10.285], [-3.083, 5.397, -10.283], [0.026, 10.764, -10.25], [-1.554, 8.053, -10.185], [0.013, 5.337, -10.268], [1.558, 8.12, -10.179], [4.632, 6.294, -9.727], [-3.142, 8.969, -9.686], [-0.017, 8.972, -9.673], [3.093, 3.551, -9.66], [3.123, 8.988, -9.679], [-0.002, 3.569, -9.642], [1.567, 11.642, -9.63], [-1.523, 6.281, -9.659], [1.548, 6.271, -9.695], [4.649, 6.285, -7.782], [-3.123, 8.971, -7.742], [3.102, 3.581, -7.74], [3.123, 8.973, -7.748], [-0.005, 8.974, -7.721], [0.0, 3.577, -7.737], [1.559, 11.655, -7.723], [-1.544, 6.267, -7.731], [1.559, 6.271, -7.748], [-1.561, 8.071, -7.19], [1.556, 8.071, -7.197], [-0.012, 0.007, -7.185], [-0.0, 10.76, -7.168], [1.553, 2.683, -7.169], [3.108, 5.379, -7.188], [4.657, 8.064, -7.174], [-3.097, 5.379, -7.166], [0.01, 5.377, -7.174], [-3.103, 5.378, -5.257], [-1.556, 8.069, -5.262], [0.0, 10.761, -5.257], [-1.553, 2.686, -5.264], [0.005, 5.378, -5.26], [1.556, 8.069, -5.268], [-0.004, 0.004, -5.266], [1.553, 2.688, -5.258], [3.109, 5.38, -5.269], [1.554, 11.658, -4.689], [-3.108, 8.963, -4.688], [3.105, 3.588, -4.687], [3.105, 8.964, -4.688], [-1.55, 6.276, -4.689], [-0.0, 8.963, -4.694], [4.657, 6.275, -4.685], [-0.002, 3.585, -4.687], [1.556, 6.277, -4.691], [1.553, 11.656, -2.781], [-3.106, 8.966, -2.781], [3.106, 3.586, -2.781], [3.106, 8.966, -2.781], [-1.553, 6.276, -2.781], [0.0, 8.966, -2.781], [4.659, 6.276, -2.781], [0.0, 3.586, -2.781], [1.553, 6.276, -2.781], [-3.106, 5.38, -2.193], [-1.553, 8.069, -2.193], [0.0, 10.759, -2.193], [-1.553, 2.69, -2.193], [0.0, 5.38, -2.193], [1.553, 8.069, -2.193], [0.0, 0.0, -2.193], [1.553, 2.69, -2.193], [3.106, 5.38, -2.193], [-3.106, 5.38, -0.294], [-1.553, 8.069, -0.294], [0.0, 10.759, -0.294], [-1.553, 2.69, -0.294], [0.0, 5.38, -0.294], [1.553, 8.069, -0.294], [0.0, 0.0, -0.294], [1.553, 2.69, -0.294], [3.106, 5.38, -0.294], [1.553, 11.656, 0.294], [-3.106, 8.966, 0.294], [3.106, 3.586, 0.294], [3.106, 8.966, 0.294], [-1.553, 6.276, 0.294], [0.0, 8.966, 0.294], [4.659, 6.276, 0.294], [0.0, 3.586, 0.294], [1.553, 6.276, 0.294], [1.553, 11.656, 2.193], [-3.106, 8.966, 2.193], [3.106, 3.586, 2.193], [3.106, 8.966, 2.193], [-1.553, 6.276, 2.193], [0.0, 8.966, 2.193], [4.659, 6.276, 2.193], [0.0, 3.586, 2.193], [1.553, 6.276, 2.193], [-3.106, 5.38, 2.781], [-1.553, 8.069, 2.781], [0.0, 10.759, 2.781], [-1.553, 2.69, 2.781], [0.0, 5.38, 2.781], [1.553, 8.069, 2.781], [0.0, 0.0, 2.781], [1.553, 2.69, 2.781], [3.106, 5.38, 2.781], [-3.1, 5.378, 4.674], [-1.552, 8.067, 4.68], [-0.008, 10.761, 4.675], [-1.549, 2.687, 4.674], [-0.001, 5.381, 4.677], [1.551, 8.069, 4.672], [0.004, 0.005, 4.678], [1.558, 2.689, 4.679], [3.105, 5.378, 4.687], [1.553, 11.651, 5.252], [-3.099, 8.967, 5.283], [3.102, 3.583, 5.297], [3.105, 8.962, 5.271], [-1.553, 6.274, 5.293], [-0.0, 8.967, 5.274], [4.661, 6.278, 5.274], [0.003, 3.586, 5.271], [1.546, 6.28, 5.275], [1.551, 11.652, 7.126], [-0.005, 8.971, 7.159], [0.01, 3.587, 7.157], [3.102, 8.961, 7.153], [4.658, 6.269, 7.172], [-3.093, 8.97, 7.183], [1.551, 6.274, 7.169], [-1.541, 6.271, 7.198], [3.086, 3.597, 7.211], [-4.645, 8.046, 7.727], [0.017, 10.76, 7.77], [3.085, 10.749, 7.757], [3.097, 5.402, 7.754], [-1.546, 2.705, 7.766], [0.016, 5.359, 7.792], [-1.532, 8.072, 7.795], [1.542, 8.081, 7.778], [1.523, 2.684, 7.814], [0.036, 0.046, 9.602], [-0.03, 10.836, 9.64], [-3.091, 5.386, 9.62], [4.686, 8.009, 9.631], [1.524, 8.019, 9.65], [0.037, 5.406, 9.698], [-1.609, 8.054, 9.708], [3.087, 5.413, 9.684], [1.568, 2.644, 9.75], [3.085, 3.612, 10.1], [-1.552, 6.237, 10.141], [4.689, 6.259, 10.115], [3.102, 8.916, 10.199], [-3.11, 8.935, 10.255], [1.572, 11.65, 10.307], [1.547, 6.303, 10.282], [-0.006, 9.045, 10.304], [-0.036, 3.592, 10.421], [3.181, 8.956, 11.615], [1.659, 12.046, 11.68], [0.014, 9.14, 11.728], [-0.335, 3.685, 11.831], [3.322, 3.682, 12.172], [-1.918, 5.324, 12.109], [5.225, 5.839, 12.167], [-0.053, 7.147, 12.314], [-2.982, 7.773, 12.554], [2.478, 6.294, 12.498], [1.031, 2.366, 12.922], [1.756, 9.126, 13.042], [4.396, 8.247, 13.242], [-0.97, 9.479, 13.615], [0.956, 11.648, 13.702], [3.908, 5.171, 13.56], [-1.278, 6.611, 13.874], [0.114, 4.845, 13.902], [-2.751, 5.276, 14.677], [2.71, 3.894, 14.737], [1.815, 1.784, 14.856], [-0.122, 0.622, 14.817], [2.6, 8.499, 14.974], [0.628, 7.314, 14.968], [3.288, 6.469, 15.225], [-2.196, 7.767, 15.426], [2.063, 11.987, 15.615], [1.316, 5.249, 15.633], [1.197, 9.789, 15.928], [0.434, 2.991, 15.952], [-1.507, 10.079, 16.587], [3.921, 8.723, 16.559], [4.856, 4.327, 16.623], [-0.592, 5.596, 16.691], [5.108, 6.925, 16.543], [-0.283, 8.365, 16.694], [2.102, 4.67, 17.496], [-3.358, 5.974, 17.524], [0.687, 0.69, 17.528], [1.494, 7.441, 17.562], [3.865, 3.62, 18.381], [-1.589, 5.086, 18.496], [4.126, 6.452, 18.352], [-1.334, 7.728, 18.388], [-0.378, 3.3, 18.563], [0.39, 9.92, 18.662], [3.073, 9.063, 19.206], [2.281, 2.345, 19.146], [2.245, 6.858, 19.469], [-3.208, 8.177, 19.457], [1.037, 12.394, 19.499], [0.31, 5.738, 19.593], [2.906, 4.746, 20.173], [-2.539, 6.094, 20.245], [1.748, 10.252, 20.356], [0.93, 3.656, 20.176], [0.991, 8.089, 20.734], [0.101, 1.368, 20.516]]}, "structure_relaxed_in_r2scan": {"lattice_angstrom": [[6.212, 5.38, 0.0], [-4.659, 8.069, 0.0], [-2.315, -3.001, 35.958]], "species": ["Pd", "Pd", "Pd", "Pd", "B", "B", "Pd", "Pd", "Pd", "Pd", "B", "B", "Pd", "Pd", "Pd", "Pd", "Pd", "Pd", "Pd", "Pd", "Al", "Al", "Al", "Al", "Al", "Al", "Al", "Al", "Al", "N", "N", "N", "N", "N", "N", "N", "N", "N", "Al", "Al", "Al", "Al", "Al", "Al", "Al", "Al", "Al", "N", "N", "N", "N", "N", "N", "N", "N", "N", "Al", "Al", "Al", "Al", "Al", "Al", "Al", "Al", "Al", "N", "N", "N", "N", "N", "N", "N", "N", "N", "Al", "Al", "Al", "Al", "Al", "Al", "Al", "Al", "Al", "N", "N", "N", "N", "N", "N", "N", "N", "N", "Al", "Al", "Al", "Al", "Al", "Al", "Al", "Al", "Al", "N", "N", "N", "N", "N", "N", "N", "N", "N", "Al", "Al", "Al", "Al", "Al", "Al", "Al", "Al", "Al", "N", "N", "N", "N", "N", "N", "N", "N", "N", "Al", "Al", "Al", "Al", "Al", "Al", "Al", "Al", "Al", "N", "N", "N", "N", "N", "N", "N", "N", "N", "Al", "Al", "Al", "Al", "Al", "Al", "Al", "Al", "Al", "N", "N", "N", "N", "N", "N", "N", "N", "N", "Al", "Al", "Al", "Al", "Al", "Al", "Al", "Al", "Al", "N", "N", "N", "N", "N", "N", "N", "N", "N", "B", "B", "B", "B", "Pd", "Pd", "Pd", "Pd", "Pd", "Pd", "Pd", "Pd", "Pd", "Pd", "Pd", "B", "B", "Pd", "Pd", "Pd", "B", "Pd", "B", "Pd", "Pd", "Pd", "B", "B", "Pd", "Pd", "Pd", "Pd", "Pd", "Pd", "B", "B", "Pd", "Pd", "Pd", "Pd", "B", "B", "Pd", "Pd", "Pd", "Pd", "Pd", "Pd", "B", "B", "Pd", "Pd", "Pd", "Pd", "B", "B", "Pd", "Pd"], "cartesian_positions_angstrom": [[0.484, 11.535, -14.88], [-0.266, 4.711, -14.842], [1.286, 6.955, -14.768], [-4.039, 8.374, -14.606], [0.883, 2.897, -14.563], [1.619, 9.8, -14.475], [3.932, 6.081, -13.894], [-1.339, 7.387, -13.692], [3.185, 8.786, -13.623], [2.693, 2.167, -13.816], [0.236, 6.075, -13.103], [5.766, 5.277, -12.83], [0.524, 9.255, -12.754], [-0.446, 2.266, -12.838], [2.284, 11.423, -12.684], [1.424, 4.261, -12.613], [-1.351, 4.941, -12.346], [4.21, 3.925, -12.367], [1.979, 6.856, -12.196], [-3.082, 8.626, -12.037], [1.526, 2.727, -10.361], [-1.535, 2.727, -10.375], [3.103, 5.318, -10.349], [1.477, 13.401, -10.292], [-3.079, 5.401, -10.326], [0.016, 10.781, -10.276], [-1.551, 8.055, -10.193], [0.0, 5.334, -10.281], [1.566, 8.118, -10.2], [4.623, 6.291, -9.72], [-3.14, 8.979, -9.684], [-0.01, 8.98, -9.679], [3.084, 3.549, -9.639], [3.127, 8.991, -9.676], [-0.001, 3.566, -9.63], [1.567, 11.641, -9.63], [-1.528, 6.287, -9.641], [1.545, 6.266, -9.685], [4.647, 6.285, -7.8], [-3.121, 8.976, -7.765], [3.098, 3.579, -7.753], [3.125, 8.975, -7.769], [-0.003, 8.978, -7.749], [0.002, 3.575, -7.75], [1.561, 11.654, -7.745], [-1.546, 6.27, -7.744], [1.558, 6.268, -7.766], [-1.56, 8.076, -7.184], [1.556, 8.072, -7.195], [-0.01, 0.008, -7.184], [0.001, 10.761, -7.164], [1.552, 2.683, -7.154], [3.108, 5.379, -7.179], [4.656, 8.065, -7.169], [-3.098, 5.38, -7.159], [0.008, 5.377, -7.166], [-3.104, 5.379, -5.264], [-1.556, 8.072, -5.272], [-0.0, 10.761, -5.266], [-1.554, 2.686, -5.271], [0.004, 5.379, -5.267], [1.556, 8.07, -5.279], [-0.005, 0.004, -5.277], [1.552, 2.688, -5.262], [3.109, 5.381, -5.275], [1.554, 11.659, -4.684], [-3.108, 8.963, -4.681], [3.106, 3.588, -4.681], [3.105, 8.965, -4.682], [-1.55, 6.279, -4.683], [0.001, 8.964, -4.687], [4.658, 6.276, -4.68], [-0.002, 3.586, -4.68], [1.556, 6.279, -4.685], [1.553, 11.656, -2.781], [-3.106, 8.966, -2.781], [3.106, 3.586, -2.781], [3.106, 8.966, -2.781], [-1.553, 6.276, -2.781], [0.0, 8.966, -2.781], [4.659, 6.276, -2.781], [0.0, 3.586, -2.781], [1.553, 6.276, -2.781], [-3.106, 5.38, -2.193], [-1.553, 8.069, -2.193], [0.0, 10.759, -2.193], [-1.553, 2.69, -2.193], [0.0, 5.38, -2.193], [1.553, 8.069, -2.193], [0.0, 0.0, -2.193], [1.553, 2.69, -2.193], [3.106, 5.38, -2.193], [-3.106, 5.38, -0.294], [-1.553, 8.069, -0.294], [0.0, 10.759, -0.294], [-1.553, 2.69, -0.294], [0.0, 5.38, -0.294], [1.553, 8.069, -0.294], [0.0, 0.0, -0.294], [1.553, 2.69, -0.294], [3.106, 5.38, -0.294], [1.553, 11.656, 0.294], [-3.106, 8.966, 0.294], [3.106, 3.586, 0.294], [3.106, 8.966, 0.294], [-1.553, 6.276, 0.294], [0.0, 8.966, 0.294], [4.659, 6.276, 0.294], [0.0, 3.586, 0.294], [1.553, 6.276, 0.294], [1.553, 11.656, 2.193], [-3.106, 8.966, 2.193], [3.106, 3.586, 2.193], [3.106, 8.966, 2.193], [-1.553, 6.276, 2.193], [0.0, 8.966, 2.193], [4.659, 6.276, 2.193], [0.0, 3.586, 2.193], [1.553, 6.276, 2.193], [-3.106, 5.38, 2.781], [-1.553, 8.069, 2.781], [0.0, 10.759, 2.781], [-1.553, 2.69, 2.781], [0.0, 5.38, 2.781], [1.553, 8.069, 2.781], [0.0, 0.0, 2.781], [1.553, 2.69, 2.781], [3.106, 5.38, 2.781], [-3.101, 5.38, 4.677], [-1.554, 8.068, 4.686], [-0.008, 10.763, 4.679], [-1.552, 2.688, 4.678], [-0.002, 5.384, 4.682], [1.551, 8.07, 4.675], [0.003, 0.007, 4.685], [1.558, 2.691, 4.684], [3.104, 5.379, 4.695], [1.554, 11.652, 5.246], [-3.099, 8.969, 5.274], [3.104, 3.585, 5.291], [3.104, 8.965, 5.266], [-1.554, 6.275, 5.288], [0.001, 8.969, 5.264], [4.66, 6.282, 5.269], [0.0, 3.589, 5.259], [1.545, 6.284, 5.271], [1.552, 11.65, 7.127], [-0.001, 8.974, 7.155], [0.007, 3.591, 7.152], [3.101, 8.966, 7.156], [4.657, 6.274, 7.177], [-3.094, 8.972, 7.185], [1.549, 6.277, 7.175], [-1.541, 6.275, 7.203], [3.087, 3.598, 7.218], [-4.648, 8.045, 7.706], [0.021, 10.76, 7.757], [3.087, 10.752, 7.757], [3.096, 5.404, 7.733], [-1.548, 2.714, 7.754], [0.012, 5.36, 7.78], [-1.529, 8.079, 7.772], [1.543, 8.086, 7.771], [1.518, 2.69, 7.785], [0.028, 0.048, 9.59], [-0.033, 10.832, 9.64], [-3.083, 5.396, 9.633], [4.679, 8.011, 9.632], [1.524, 8.023, 9.657], [0.035, 5.406, 9.7], [-1.607, 8.062, 9.692], [3.087, 5.409, 9.673], [1.569, 2.65, 9.732], [3.082, 3.609, 10.062], [-1.541, 6.259, 10.128], [4.683, 6.257, 10.082], [3.102, 8.922, 10.212], [-3.115, 8.944, 10.19], [1.57, 11.664, 10.292], [1.548, 6.302, 10.252], [-0.006, 9.041, 10.298], [-0.038, 3.588, 10.398], [3.164, 8.915, 11.643], [1.619, 12.066, 11.679], [-0.004, 9.074, 11.73], [-0.275, 3.612, 11.825], [3.366, 3.716, 12.164], [-1.971, 5.315, 12.129], [5.271, 5.861, 12.167], [-0.056, 7.095, 12.321], [-2.97, 7.744, 12.588], [2.511, 6.278, 12.512], [1.082, 2.353, 12.915], [1.765, 9.065, 13.086], [4.441, 8.234, 13.212], [-0.958, 9.455, 13.602], [0.97, 11.611, 13.678], [3.977, 5.167, 13.588], [-1.269, 6.612, 13.906], [0.082, 4.8, 13.918], [-2.743, 5.271, 14.678], [2.702, 3.91, 14.718], [1.837, 1.755, 14.854], [-0.112, 0.585, 14.82], [2.603, 8.441, 14.986], [0.629, 7.262, 14.972], [3.33, 6.456, 15.264], [-2.177, 7.755, 15.445], [2.064, 11.986, 15.61], [1.321, 5.247, 15.625], [1.199, 9.755, 15.897], [0.463, 2.96, 15.937], [-1.509, 10.089, 16.563], [3.929, 8.737, 16.551], [4.85, 4.284, 16.615], [-0.602, 5.562, 16.695], [5.126, 6.938, 16.55], [-0.267, 8.389, 16.707], [2.079, 4.64, 17.496], [-3.371, 5.967, 17.514], [0.7, 0.676, 17.538], [1.502, 7.421, 17.558], [3.853, 3.638, 18.391], [-1.597, 5.047, 18.486], [4.121, 6.424, 18.332], [-1.321, 7.728, 18.375], [-0.367, 3.261, 18.545], [0.398, 9.932, 18.609], [3.076, 9.047, 19.191], [2.292, 2.331, 19.155], [2.246, 6.82, 19.455], [-3.214, 8.146, 19.451], [1.01, 12.394, 19.509], [0.276, 5.707, 19.571], [2.876, 4.75, 20.178], [-2.567, 6.099, 20.221], [1.723, 10.269, 20.297], [0.914, 3.616, 20.175], [0.962, 8.085, 20.666], [0.101, 1.365, 20.523]]}}], "notes_on_the_results": {"notes": ["the search could add or remove atoms at the chemical potentials given, as if from a reservoir, and the interface energy includes what that gained; had the two crystals been their only source, with pure elements left over, the same cells would give 1.90 J/m², or less if those elements reacted in turn"]}, "run_times": ["structure search with the learned potential PET-MAD, 2 runs (180 to 240 atoms): 980 to 1,698 s each on 16 vCPUs (AMD EPYC).", "r²SCAN relaxation in our DFT code, 2 runs (180 to 240 atoms): 424 to 510 s each on 16 vCPUs (AMD EPYC).", "r²SCAN single point in our DFT code (180 atoms): 1,335 s on 16 vCPUs (AMD EPYC).", "r²SCAN single point in our DFT code (240 atoms): 373 s on 16 vCPUs (AMD EPYC)."]}